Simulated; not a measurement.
{"formula": "Mg3Ni4Al", "space_group": "P4/mmm", "property": "orbital make-up of the electronic states", "method": {"name": "r²SCAN, with Löwdin's projections of the states", "program": "our DFT code", "known_error": "In our tests on 61 crystals, our DFT code and VASP agreed within 0.05 eV on a centre and 1 point on a share nine times in ten, but another choice of orbitals often changes a share by 10 to 60% of itself, and typically moves a centre by 0.1 eV, or by 0.3 for an early metal's d and 0.7 for a metal's p."}, "notes": ["Our DFT code projects the states on free atoms' orbitals, made orthogonal by Löwdin's method, and our own script averages over energy, so counts and shares are approximate.", "A shell's centre is the mean energy of the middle 80% of its filled states, over all its element's atoms, and its marks are the means around their 10% and 90% points. Its count includes its share of the bonds, so a formally empty shell has one too.", "Energies are from the Fermi level, and states are counted down to −12 eV, or −17 for Al 3p. A shell may have gaps between its marks, so its centre is a mean and needn't be a level. Weight in a distant band can pull a mark far out, and the centre too.", "Densities of states are of both spins, and are converged to about 5%, except beside narrow peaks and in dips. Those at the Fermi level are averaged over about 0.1 eV, so beside a steep edge they take in its tail.", "The rest of the states lies in shells that aren't named, such as most elements' outer s, or in no orbital, as between the atoms. Most metals' empty p shells aren't projected on, so their neighbours' counts and shares take in part of that weight."], "values": {"filled_shells": {"Ni 3d": {"electrons_per_atom": 9.1, "centre_eV": -1.82, "lower_mark_eV": -3.1, "upper_mark_eV": -1.0}, "Al 3p": {"electrons_per_atom": 2.6, "centre_eV": -4.14, "lower_mark_eV": -7.6, "upper_mark_eV": -1.1}}, "states_at_the_fermi_level_per_eV_per_atom": 0.39, "mean_states_per_eV_per_atom_in_ranges_from_the_fermi_level": {"−1.5 to 0 eV": 1.21, "−0.3 to 0 eV": 0.4, "0 to 0.3 eV": 0.42, "0 to 1.5 eV": 0.35}, "shares_at_the_fermi_level_percent": {"Ni 3d": 55, "Al 3p": 9, "the rest": 36}, "states_at_the_fermi_level_per_eV_per_atom_of_its_element": {"Ni 3d": 0.43, "Al 3p": 0.3}}, "structure": {"cell": {"a": 2.894, "c": 12.617}, "sites": [["Mg", "1a", 0, 0, 0], ["Mg", "2g", 0, 0, 0.2579], ["Ni", "2h", 0.5, 0.5, 0.1299], ["Ni", "2h", 0.5, 0.5, 0.3925], ["Al", "1b", 0, 0, 0.5]], "relaxed_in": "r²SCAN", "starting_structure": "a calculated one from the Alexandria database"}, "ground_state": {"method": "r²SCAN", "program": "our DFT code", "energy_above_hull_meV_per_atom": 45, "magnetic_order": "none"}, "notes_on_the_results": {"notes": ["Within 1.5 eV of the Fermi level the density of states, per eV and atom and averaged over about 0.1 eV, is highest (2.87) at −1.45 eV. It stays above half of that from −2.48 to −1.02 eV, which reaches beyond those 1.5 eV. Within 1.5 eV of the Fermi level it is lowest (0.24) at the upper end of that range."]}, "run_times": {"this_property": ["Our DFT code, r²SCAN single point with density of states (8 atoms, 432 k-points, 3,174-point k-mesh for the density of states): 14 s on 16 vCPUs (AMD EPYC)."]}}